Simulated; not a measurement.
{"material": "A free film of polar orthorhombic (Pca2₁) HfO2 with (001) faces, 6 layers of cations thick, in a 1×2 cell, at its crystal's own lattice, with 1 × (O²⁻ added on the polarisation's positive face and O²⁻ taken off on its negative one) in the cell", "series": ["A free film of a compound in the phase polar orthorhombic (Pca2₁) with (001) faces, 6 layers of cations thick, in a 1×2 cell, at its crystal's own lattice, with 1 × (O²⁻ added on the polarisation's positive face and O²⁻ taken off on its negative one) in the cell. What changes is the compound.", "A free film of polar orthorhombic (Pca2₁) HfO2 with (001) faces, in a 1×2 cell, at its crystal's own lattice, with 1 × (O²⁻ added on the polarisation's positive face and O²⁻ taken off on its negative one) in the cell. What changes is the thickness.", "A free film of polar orthorhombic (Pca2₁) HfO2 with (001) faces, 6 layers of cations thick, in a 1×2 cell, at its crystal's own lattice. What changes is what cancels the polarisation's bound charge."], "method": "Plane-wave PAW DFT in VASP 6.6.1, with static nuclei and a 600 eV cutoff, on a neutral periodic film of Hf24O48 with 14 Å of vacuum and a dipole correction. It was cut from the crystal's r²SCAN+rVV10 structure (indexed on a cell of 5.225, 5.015 and 5.038 Å at 90.0°, 90.0° and 90.0°), with a face of 5.015 × 10.449 Å at 90.0°. Energies are on a 2×1 k-mesh that is shifted off Γ. Levels are on a 2×1 one with Γ, which can miss a band's edge, and so are HSE06's energies, as differences from r²SCAN+rVV10's. One-shot HSE06 is HSE06's energy and levels on r²SCAN+rVV10's orbitals, without self-consistency. There is no vibrational energy, substrate or electrode. The learned potential PET-MAD, with an electrostatic term of ours, relaxed 798 arrangements of a face on 1 cut of the crystal, with the inside held, and then 48 whole films. It also relaxed 14 starts made from the forms that like films take at another thickness or strain, in a smaller cell or in a like compound. With steps from PET-MAD, r²SCAN+rVV10 relaxed 7 structures, and this is the lowest that keeps the phase. The others ended +0.00, +0.08, +0.16, +0.37, +0.54 and -1.14 eV from it. No larger cell was searched, and no other phase unless this film or a like one fell into it. Its cations were cut only as they can be in the face's smallest cell. Every atom was free, with no symmetry. The other functionals' values are single points on that structure and on its crystal's. By our own marks, a film keeps its phase if at most a twentieth of its middle layers' bonds break, as few are new, and as vectors they lie within 0.35 Å of the crystal's on average. A bond that moves by over 1.2 Å counts as broken.", "known_errors": ["We have no measured energy for this sort of ending.", "The crystals' ionisation energies in HSE06, one-shot or self-consistent, against 9 from photoemission on oxides and GaN: 7% off on average (our mark is 10%), and 3 are too large in size; the changes between them are 71% off (mark 50%), and 24 of 27 go the right way. This missed our marks.", "A search with twice the effort, from another seed, found a lower form, by over 0.02 J/m², in 3 of 34 films with an ending or moved ions that keep their phase. The largest gain was 0.09 J/m², or 8% of their mean surface energy.", "The records give the forms so found, but a film with no such start may have missed as much.", "In PBEsol, Quantum ESPRESSO's energies for each area differ from VASP's by 1.1% on average, in 82 of our bare films.", "On average over the 348 of our bare HfO2 films that had both, one-shot HSE06 differs from self-consistent HSE06 by 0.3% in the energy for each area, +0.05 eV (+0.6%) in the ionisation energy and +0.13 eV (+2.5%) in the gap.", "Another code, our DFT code, with its own PAW files, puts the polar, antipolar and tetragonal crystals' r²SCAN+rVV10 energies over the monoclinic's within 2.1 meV per cation of VASP's, and within 3.5%."], "doubts": ["Some of these results are doubtful; see the notes after them."], "thickness_at_the_crystal's_density_nm": 1.51, "r²SCAN+rVV10_phase": "Of the 84 bonds that its middle has as cut, it has broken 0, and it has made 0 new. As vectors they lie 0.15 Å from the crystal's. The coordination there is 6.8. So it keeps its phase. It is only metastable, as another film that was found lies 1.14 eV a cell (48 meV per cation) lower in r²SCAN+rVV10, at the same lattice. Of the 84 bonds that that one's middle has as cut, it has broken 12, and it has made 5 new. As vectors they lie 0.53 Å from the crystal's. The coordination there is 6.5. So it has left its phase, as it was cut. Of the compound's crystals that we calculated, each turned and strained to fit, the nearest to its middle is monoclinic (P2₁/c), with the atoms a root-mean-square 0.42 Å off, and the next is tetragonal (P4₂/nmc), at 0.44 Å. That is no close fit.", "energies": {"about": "The film's energy over that of its crystal, for the area of its two faces, so it's their mean.", "surface_energy_J_per_m2": {"r²SCAN+rVV10": 2.338, "r²SCAN": 2.055, "PBEsol": 1.929, "LDA": 2.223, "one-shot HSE06": 1.875, "HSE06": 1.869, "spread_as_percent_of_the_main_value": 20}, "the_compound's_usual_phase": "monoclinic (P2₁/c)", "the_film's_energy_over_that_phase's_crystal_meV_per_cation": {"r²SCAN+rVV10": 682.1, "r²SCAN": 621.6, "PBEsol": 585.7, "LDA": 654.4, "one-shot HSE06": 583.0, "HSE06": 581.8}, "its_own_crystal's_part_of_that_meV_per_cation": {"r²SCAN+rVV10": 44.8, "r²SCAN": 61.7, "PBEsol": 60.0, "LDA": 48.6, "one-shot HSE06": 71.9, "HSE06": 72.4}, "energy_of_the_change_from_the_bare_film_eV": {"for": "each pair of charges", "r²SCAN+rVV10": 2.929, "r²SCAN": 3.172, "PBEsol": 2.821, "LDA": 2.692, "one-shot HSE06": 3.222, "HSE06": 3.222, "methods_agree_on_the_sign": "yes"}}, "r²SCAN+rVV10_stress": {"about": "The film's stress beyond its crystal's, as the mean of its two faces. It's positive where a face would shrink, and x is along the cell's first axis.", "surface_stress_N_per_m": {"xx": -0.1, "yy": 1.55, "xy": 0.55}}, "r²SCAN+rVV10_polarisation": {"the_crystal's_bound_charge_by_formal_charges": "1.82 e on each face of the cell (56 μC/cm²), positive on the bottom", "opposite_charge_of_the_moved_ions_e": 2, "cations'_mean_shift_against_the_anions_along_x_y_and_the_normal_A": {"in_the_crystal": [0.0, 0.0, -0.287], "in_the_film's_middle": [0.009, -0.004, -0.319]}, "about_that_shift": "The film's is the crystal's, plus the mean change in each middle cation's offset from the centre of the 8 anions that are its nearest in the unstrained crystal.", "that_shift_in_the_middle_along_the_crystal's_as_percent_of_it": 111}, "levels_eV": {"the_top's_vacuum_over_the_bottom's": {"r²SCAN+rVV10": 0.53, "r²SCAN": 0.52, "PBEsol": 0.48, "LDA": 0.49, "HSE06": 0.49}, "about_the_edges": "Against the vacuum beside each face. The film's own edges are its last filled and first empty levels, wherever in the film they lie. The crystal's edges are those of the bulk, placed by the mean potential at the middle layers' cations, so they leave out surface states and confinement.", "the_film's_own_edges": {"r²SCAN+rVV10": {"top": {"ionisation_energy": 8.11, "electron_affinity": 3.88}, "bottom": {"ionisation_energy": 7.59, "electron_affinity": 3.36}, "gap": 4.23}, "one-shot HSE06": {"top": {"ionisation_energy": 8.85, "electron_affinity": 3.48}, "bottom": {"ionisation_energy": 8.33, "electron_affinity": 2.96}, "gap": 5.37}, "HSE06": {"top": {"ionisation_energy": 8.83, "electron_affinity": 3.55}, "bottom": {"ionisation_energy": 8.34, "electron_affinity": 3.06}, "gap": 5.28}}, "the_crystal's_edges": {"r²SCAN+rVV10": {"top": {"ionisation_energy": 8.16, "electron_affinity": 3.16}, "bottom": {"ionisation_energy": 7.65, "electron_affinity": 2.64}, "gap": 5.01}, "one-shot HSE06": {"top": {"ionisation_energy": 8.91, "electron_affinity": 2.64}, "bottom": {"ionisation_energy": 8.39, "electron_affinity": 2.12}, "gap": 6.27}, "HSE06": {"top": {"ionisation_energy": 8.91, "electron_affinity": 2.74}, "bottom": {"ionisation_energy": 8.42, "electron_affinity": 2.25}, "gap": 6.18}}, "a_triplet's_energy_over_this_state_in_r²SCAN+rVV10": "about 4.6. "}, "r²SCAN+rVV10_structure": {"about": "Coordinations are Hoppe's effective ones, with their weighted bond lengths. An anion's charge is Bader's, with its hydrogens'. A face's anions are those down to 1.2 Å under its outer layer of cations.", "space_group_within_0.05_A": "P1", "its_cut_leaves_two_like_faces": false, "the_crystal": {"coordination": 6.8, "bond_A": 2.131, "bader_charge_e": 2.66, "anions": ["8 O on 3 cations at 2.10 Å, -1.32 e", "8 O on 4 cations at 2.17 Å, -1.34 e"]}, "layers_of_cations_from_the_top": {"coordination": [4.8, 6.2, 6.7, 6.9, 6.6, 4.8], "bond_A": [2.038, 2.123, 2.129, 2.138, 2.123, 2.031], "bader_charge_e": [2.56, 2.65, 2.66, 2.66, 2.65, 2.57]}, "spacings_between_them_A": [2.698, 2.526, 2.493, 2.482, 2.552], "their_changes_from_the_crystal's_percent": [7.1, 0.3, -1.0, -1.5, 1.3], "each_face's_anions_and_any_foreign_ones_inside": {"top": ["4 O on 2 cations at 1.96 Å, -1.23 e", "3 O on 3 cations at 2.13 Å, -1.34 e"], "bottom": ["5 O on 2 cations at 1.98 Å, -1.26 e", "2 O on 4 cations at 2.23 Å, -1.37 e"]}, "cell_A": [[5.015, 0.0, 0.0], [0.0, 10.449, 0.0], [0.0, 0.0, 29.2]], "fractional_positions": {"O": "0.6440 0.9333 0.7599; 0.0802 0.1641 0.7570; 0.5436 0.3799 0.7535; 0.7316 0.6635 0.7465; 0.1671 0.9151 0.6973; 0.0766 0.4304 0.6930; 0.5756 0.1351 0.6870; 0.4824 0.6280 0.6703; 0.6632 0.8744 0.6699; 0.0745 0.1550 0.6677; 0.5452 0.3720 0.6642; 0.9196 0.5731 0.6082; 0.0771 0.8235 0.6052; 0.0580 0.3314 0.6003; 0.9319 0.0623 0.5972; 0.4561 0.1381 0.5893; 0.5280 0.8891 0.5832; 0.4414 0.6345 0.5818; 0.5286 0.3882 0.5811; 0.9051 0.6914 0.5233; 0.9055 0.1973 0.5197; 0.0638 0.9399 0.5167; 0.0624 0.4388 0.5141; 0.4367 0.1247 0.4981; 0.5365 0.8742 0.4976; 0.4542 0.6205 0.4960; 0.5281 0.3749 0.4954; 0.1063 0.7997 0.4415; 0.9035 0.0702 0.4403; 0.9143 0.5656 0.4317; 0.0792 0.3146 0.4290; 0.5751 0.8785 0.4134; 0.4686 0.1386 0.4114; 0.4575 0.6341 0.4086; 0.5456 0.3872 0.4065; 0.1208 0.9535 0.3760; 0.9448 0.6986 0.3493; 0.0790 0.4446 0.3483; 0.9480 0.1824 0.3444; 0.5628 0.8868 0.3273; 0.4769 0.1273 0.3251; 0.4808 0.6350 0.3180; 0.5555 0.3838 0.3161; 0.0295 0.9193 0.2796; 0.0913 0.3275 0.2636; 0.9725 0.6074 0.2578; 0.5999 0.1268 0.2401; 0.5348 0.8337 0.2401", "Hf": "0.4870 0.8002 0.7236; 0.8801 0.0398 0.7212; 0.3042 0.2693 0.7161; 0.7180 0.4997 0.7131; 0.2511 0.9926 0.6308; 0.7563 0.2286 0.6275; 0.2740 0.4887 0.6265; 0.7190 0.7424 0.6195; 0.2620 0.2713 0.5410; 0.7243 0.5164 0.5400; 0.2579 0.7758 0.5390; 0.7222 0.0226 0.5383; 0.7365 0.7361 0.4567; 0.7351 0.2431 0.4559; 0.2575 0.9831 0.4521; 0.2633 0.4865 0.4521; 0.7476 0.0224 0.3732; 0.2887 0.7801 0.3701; 0.7261 0.5321 0.3669; 0.2896 0.2666 0.3667; 0.2236 0.4940 0.2877; 0.7621 0.2391 0.2852; 0.7955 0.7626 0.2828; 0.3968 0.9844 0.2715"}}, "notes_on_the_results": {"doubts": ["Any faces with which it leaves its phase are passed over, so its faces needn't be those that it has at other thicknesses.", "No barrier towards the lower film was calculated, so this one may only rest on a shoulder on the way there.", "The bare film leaves this phase, so the energy of the change from it includes that, and is only rough. "]}, "run_times": ["a crystal's r²SCAN+rVV10 relaxation in VASP, with steps from PET-MAD, 6 runs (12 atoms): 264 to 519 s each on 8 vCPUs (AMD EPYC).", "a search of the faces with the learned potential PET-MAD, 5 runs (36 to 72 atoms): 321 to 597 s each on 16 vCPUs (AMD EPYC, Intel Xeon).", "a film's r²SCAN+rVV10 relaxation in VASP, with steps from PET-MAD, 18 runs (36 to 72 atoms): 500 to 2,275 s each on 16 vCPUs (AMD EPYC, Intel Xeon).", "relaxations with the learned potential PET-MAD, 5 runs (36 to 72 atoms): 51 to 85 s each on 8 vCPUs (AMD EPYC, Intel Xeon).", "a film's single points in VASP, in r²SCAN+rVV10, r²SCAN, PBEsol and the LDA, with Bader's charges by critic2, 2 runs (36 to 72 atoms): 592 to 1,485 s each on 16 vCPUs (AMD EPYC).", "a film's r²SCAN+rVV10 single point in VASP, as a triplet (72 atoms): 5,661 s on 16 vCPUs (Intel Xeon).", "a film's one-shot HSE06 single point in VASP, after one in r²SCAN+rVV10, 2 runs (36 to 72 atoms): 302 to 901 s each on 16 vCPUs (AMD EPYC).", "a film's HSE06 single point in VASP, after one in r²SCAN+rVV10, 2 runs (36 to 72 atoms): 1,267 to 3,489 s each on 32 vCPUs (AMD EPYC, Intel Xeon).", "a crystal's single points in VASP, in r²SCAN+rVV10, r²SCAN, PBEsol and the LDA, with Bader's charges by critic2, 3 runs (12 to 24 atoms): 144 to 327 s each on 8 vCPUs (AMD EPYC).", "a crystal's one-shot HSE06 single point in VASP, after one in r²SCAN+rVV10, 4 runs (12 to 24 atoms): 109 to 200 s each on 8 vCPUs (AMD EPYC).", "a crystal's HSE06 single point in VASP, after one in r²SCAN+rVV10, 3 runs (12 to 24 atoms): 583 to 1,399 s each on 32 vCPUs (AMD EPYC).", "a crystal's r²SCAN+rVV10 relaxation in VASP, with steps from PET-MAD, 3 runs (12 to 24 atoms): 415 to 482 s each on 16 vCPUs (AMD EPYC).", "a crystal's single points in VASP, in r²SCAN+rVV10, r²SCAN, PBEsol and the LDA, with Bader's charges by critic2 (12 atoms): 176 s on 16 vCPUs (AMD EPYC).", "a film's relaxation in VASP, with steps from PET-MAD, with no result: 3,354 s on 16 vCPUs (Intel Xeon).", "a crystal's HSE06 single point in VASP, after one in r²SCAN+rVV10 (12 atoms): 427 s on 16 vCPUs (AMD EPYC)."]}